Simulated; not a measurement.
{"formula": "MnRuP", "space_group": "P2_1/c", "property": "relaxed structure and formation energy", "method": {"name": "r²SCAN", "program": "dft", "known_error": "On magnetic metals in our tests, it missed measured formation enthalpies by 0.08 eV per atom and volumes by 2% on average. Its competing phases and elements may have used any of our builds. Put on one zero, their energies agreed within 0.13 meV per atom in nine of ten, but about one magnetic run in fifty ended in another state."}, "notes": ["A learned potential took the relaxation's first steps, and DFT finished it. No distortion of lower symmetry was looked for, except any that an order of spins or orbitals brings, so the crystal may be unstable against one.", "The hull is built from a list of measured and predicted phases of these elements, in the same method. Most of those were relaxed by a learned potential and then loosely by DFT, which in a few left the potential's cell as it was.", "In our tests the cohesive energies of 22 transition metals missed by 0.4 eV per atom on average, and a compound carries its elements' errors in proportion.", "The states at the Fermi level are averaged over about 0.1 eV.", "r²SCAN can give a metal moments that are too large, or that the real one lacks, and can choose the wrong order."], "caution": "Some of these results are doubtful; see the notes after them.", "structure": {"cell": {"a": 3.803, "b": 5.757, "c": 7.613, "beta": 115.1}, "sites": [["Mn", "4e", 0.1929, 0.1362, 0.4443], ["Ru", "4e", 0.3949, 0.5239, 0.6646], ["P", "4e", 0.1416, 0.7389, 0.3743]], "relaxed_in": "r²SCAN", "before_relaxation": {"source": "a calculated one from the Open Quantum Materials Database", "space_group": "Pnma", "cell": {"a": 5.781, "b": 3.742, "c": 6.601}, "sites": [["Mn", "4c", 0.143, 0.25, 0.069], ["Ru", "4c", 0.0158, 0.25, 0.6642], ["P", "4c", 0.2662, 0.25, 0.3848]]}}, "values": {"formation_energy_eV_per_atom": -0.465, "energy_above_hull_meV_per_atom": 212, "cohesive_energy_eV_per_atom": 4.77, "band_gap_eV": 0.0, "states_at_fermi_level_per_eV_per_atom": 0.61, "unenhanced_sommerfeld_coefficient_mJ_per_K2_per_mol_of_atoms": 1.43, "density_g_per_cm3": 8.23, "volume_Å3_per_atom": 12.58, "magnetic_order": "antiferromagnetic", "kind_of_order_is_decided_in_this_method": true, "net_moment_μB_per_formula_unit": 0.0, "dimensions_of_bonding": 3, "is_polar": false, "nearest_neighbours_Å": {"Mn–P": 2.29, "Ru–P": 2.35}, "neighbours": {"Mn": "4 P at 2.29 to 2.42 Å, 2 Mn at 2.53 and 2.64 Å and 6 Ru at 2.70 to 3.02 Å [MnP₄ tetrahedron, angles 93 to 120°]", "Ru": "5 P (4 at 2.35 to 2.58 and 1 at 2.94 Å), 6 Mn at 2.70 to 3.02 Å and 4 Ru (1 at 2.95, 1 at 3.00 and 2 at 3.12 Å)", "P": "4 Mn at 2.29 to 2.42 Å and 5 Ru (4 at 2.35 to 2.58 and 1 at 2.94 Å)"}, "lowest_mixture_of_other_formulas": [{"formula": "Ru3P2", "space_group": "P-3m1", "share_of_atoms": 0.476, "formation_energy_eV_per_atom": -0.557, "structure_is_from": "Alexandria"}, {"formula": "Mn2P", "space_group": "Pnma", "share_of_atoms": 0.429, "formation_energy_eV_per_atom": -0.553, "structure_is_by_analogy": true}, {"formula": "MnRu", "space_group": "Pm-3m", "share_of_atoms": 0.095, "formation_energy_eV_per_atom": -0.122, "structure_is_by_analogy": true}], "energy_above_that_mixture_meV_per_atom": 49}, "notes_on_the_results": {"notes": ["The crystal's relaxation began in space group Pnma with 12 atoms in the primitive cell, and didn't keep that symmetry.", "Through its 4 P, Mn shares edges with 2 Mn and 6 Ru, and corners with 8 Mn (Mn–P–Mn 106 to 131°) and 8 Ru. Through its 5 P, Ru shares edges with 6 Mn and 6 Ru, and corners with 8 Mn and 8 Ru (Ru–P–Ru 132 to 144°).", "The formation energy is relative to antiferromagnetic δ-Mn (lower in r²SCAN than its usual form), hcp Ru and black P (measured enthalpies usually start from red P or else from white P, which lies higher).", "The crystal lies 212 meV per atom above another structure of this formula, one built by analogy with a form of MnFeP, in space group Pnma. That structure has a formation energy of −0.676 eV per atom and 13.5 Å³ per atom, and is listed with 12 atoms in its primitive cell. On its own mesh of k-points, that structure's gap is 0.1 eV in r²SCAN (a full calculation may find another magnetic order, and a gap that differs by about 1 eV).", "The Mn₂P in the mixture lies 18 meV per atom below a measured form, which is in space group P-62m (COD 1539073).", "Against the structure on which the magnetic orders were first compared, the lowest one's relaxation strains the crystal by up to 4.7% and shifts atoms by up to 0.08 Å."]}, "run_times": {"relaxation_and_ground_state": ["The learned potential PET-OMat, first guess at the structure, which DFT may not use (12 atoms): 7 s on 4 vCPUs (AMD EPYC).", "r²SCAN single point, 5 runs (12 atoms): from 14 s (280 k-points, light settings) to 32 s (280 k-points, spin-polarised, light settings) on 4 vCPUs (AMD EPYC), summing to 1.9 min.", "r²SCAN single point, 20 runs (spin-polarised): from 8 s (12 atoms, 320 k-points, light settings) to 60 s (24 atoms, 360 k-points) on 16 vCPUs (AMD EPYC), summing to 7.4 min.", "r²SCAN relaxation, 7 runs: from 8 s (12 atoms, 280 k-points, 3 steps) to 55 s (24 atoms, 128 k-points, spin-polarised, 8 steps) on 16 vCPUs (AMD EPYC), summing to 2.9 min.", "r²SCAN single point with band energies (24 atoms, 360 k-points, bands at 228 k-points, spin-polarised): 98 s on 16 vCPUs (AMD EPYC).", "Together these used 3.3 vCPU-hours."]}}